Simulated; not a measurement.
{"formula": "C", "space_group": "Fd-3m", "property": "the electronic and static permittivities, Born charges and optical vibrations at Γ", "method": {"name": "the dielectric response, starting from the crystal as relaxed in r²SCAN+D3", "program": "our DFT code", "run_in": "r²SCAN+D3", "as_run": ["Our DFT code calculated the response to a field and the vibrations at Γ by perturbation theory in r²SCAN+D3, for the relaxed crystal. The k-mesh may be coarse for the vibrations. It wasn't refined further, since a small error in their forces would change the static permittivity by under 4%."], "by_quantity": ["birefringence: r²SCAN+D3, of the electrons alone, at long wavelengths; in size", "refractive index: r²SCAN+D3, of the electrons alone, at long wavelengths"], "in_general": "Perturbation theory gives the electronic permittivity and, except in most magnets, the Born charges. Where it can't take the ground state's functional, another stands in. Harmonic vibrations give the ions' part. Against measurements, r²SCAN's electronic permittivity was typically 5% off (HSE06's 2%), at worst 31% high or 66% low, and the top frequency 3%. Across 120 crystals, r²SCAN's static permittivity was typically 4% off below 20, and 21% above. Our DFT code gives the electrons' response and force constants. A repeat uses VASP. Our own scripts take slopes where runs give only forces or Berry phases, impose symmetry and sum rules, find the modes, and apply Gonze and Lee's formulas."}, "notes": ["The Born charges are zero by symmetry."], "caution": "Some of these results are doubtful; see the notes after them.", "values": {"electronic_permittivity": 5.77, "static_permittivity": 5.8, "refractive_index": 2.402, "birefringence": 0, "lowest_optical_vibration_at_Γ_in_cm⁻¹": 1332, "highest_vibration_at_Γ_without_the_longitudinal_shift_in_cm⁻¹": 1332, "highest_vibration_at_Γ_with_the_longitudinal_shift_in_cm⁻¹": 1332}, "structure": {"origin_choice": 2, "cell": {"a": 3.553}, "sites": [["C", "8a", 0.125, 0.125, 0.125]], "relaxed_in": "r²SCAN+D3", "starting_structure": "a measured one from the Crystallography Open Database"}, "notes_on_the_results": {"notes": ["Our DFT code calculated the response to a field and the vibrations at Γ by perturbation theory in r²SCAN+D3, for the relaxed crystal. The k-mesh may be coarse for the vibrations. It wasn't refined further, since a small error in their forces would change the static permittivity by under 4%.", "Electronic permittivity ε∞, with the ions held: 5.77. Well below the gap and above the vibrations, the mean gives a refractive index of 2.402.", "No vibration is polar, so the static permittivity is the same.", "Optical vibrations at Γ in cm⁻¹: 1332 (×3)."]}, "run_times": {"this_calculation": ["Our DFT code, r²SCAN+D3 DFPT Γ-point phonons, permittivity and Born charges with their ground state (2 atoms, 9×9×9 k-mesh, 10×10×10 k-mesh for the field's response in a reduced basis): 13 s on 4 vCPUs (Intel Xeon)."]}}